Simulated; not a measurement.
{"series": "Responses to fields and strains: ZrO2 with 4 Al on cation sites, 2 X on cation sites and 2 anion vacancies, in a cell of 32 formula units, stress-free", "what_changes": "the element X", "about": "These values are gathered from the members' own records, and the series may have further members that aren't given here. A pair of members is compared in the methods that have both. The methods disagree on it if two put it in opposite orders, each by more than any stated margin, and it's otherwise too close to tell if one is within that margin. Signs are counted likewise. A percentage is null where the mean size is within the margin. Agreement between methods doesn't show that they're right.", "quantities": [{"quantity": "the polar phase's mean static permittivity", "methods_and_checks": ["DFT, for one domain at 0 K, from structures that the learned potential PET-MAD proposed. Each functional has its own relaxations. Against measurements, the static permittivity of stress-free cells in r²SCAN+rVV10 had errors of −31 to +145% (8 values) in HfO2 and its alloys and −11 to +27% (6 values) in ZrO2 and its alloys."], "members": [{"member": "Si", "note": "In every method the polar cell lies 30 to 33% of the way from the pure phase to the tetragonal phase, so its piezoelectric constants can be far from an undistorted one's. In r²SCAN+rVV10 the polar cell would deform if it were wholly free, so its permittivity is only that of a held cell. The polar phase's ions don't respond linearly to fields of ±1 MV/cm in r²SCAN+rVV10, so its linear values may hold only for much smaller ones.", "r²SCAN": 28.1, "PBEsol": 29.0}, {"member": "Ge", "note": "In r²SCAN+rVV10, r²SCAN, LDA and HSE06 the polar cell lies 26 to 31% of the way from the pure phase to the monoclinic phase or the tetragonal phase, so its piezoelectric constants can be far from an undistorted one's. In PBEsol the polar cell would deform if it were wholly free, so its permittivity is only that of a held cell.", "r²SCAN+rVV10": 25.7, "r²SCAN": 26.1, "LDA": 27.5, "HSE06": 24.6}, {"member": "Ti", "note": "In HSE06 the polar cell lies 26% of the way from the pure phase to the monoclinic phase, so its piezoelectric constants can be far from an undistorted one's.", "r²SCAN+rVV10": 24.8, "r²SCAN": 25.5, "PBEsol": 26.6, "LDA": 25.8, "HSE06": 25.3}]}, {"quantity": "the polar phase's e33, in C/m²", "methods_and_checks": ["DFT, for one domain at 0 K, from structures that the learned potential PET-MAD proposed. Each functional has its own relaxations. Signs are for an axis along the polarisation, as counted from the fluorite structure. This quantity wasn't checked against measurements in HfO2 or ZrO2."], "members": [{"member": "Si", "note": "No value in r²SCAN+rVV10. It's unstable against some strain, so nothing that rests on its stiffness is given. In every method the polar cell lies 30 to 33% of the way from the pure phase to the tetragonal phase, so its piezoelectric constants can be far from an undistorted one's. In r²SCAN+rVV10 the polar cell would deform if it were wholly free. The polar phase's ions don't respond linearly to fields of ±1 MV/cm in r²SCAN+rVV10, so its linear values may hold only for much smaller ones.", "PBEsol": -1.29}, {"member": "Ge", "note": "In r²SCAN+rVV10, r²SCAN, LDA and HSE06 the polar cell lies 26 to 31% of the way from the pure phase to the monoclinic phase or the tetragonal phase, so its piezoelectric constants can be far from an undistorted one's. In PBEsol the polar cell would deform if it were wholly free.", "r²SCAN": -1.78, "LDA": -1.59, "HSE06": -1.55}, {"member": "Ti", "note": "In HSE06 the polar cell lies 26% of the way from the pure phase to the monoclinic phase, so its piezoelectric constants can be far from an undistorted one's.", "r²SCAN": -1.81, "PBEsol": -1.89, "LDA": -2.08, "HSE06": -2.0}]}, {"quantity": "the polar phase's d33 with its plane clamped, in pm/V", "methods_and_checks": ["DFT, for one domain at 0 K, from structures that the learned potential PET-MAD proposed. Each functional has its own relaxations. Signs are for an axis along the polarisation, as counted from the fluorite structure. This quantity wasn't checked against measurements in HfO2 or ZrO2."], "members": [{"member": "Si", "note": "No value in r²SCAN+rVV10. It's unstable against some strain, so nothing that rests on its stiffness is given. In every method the polar cell lies 30 to 33% of the way from the pure phase to the tetragonal phase, so its piezoelectric constants can be far from an undistorted one's. In r²SCAN+rVV10 the polar cell would deform if it were wholly free. The polar phase's softest strain has a modulus of 10 GPa in r²SCAN and 21 GPa in PBEsol, so the constants d that involve it are uncertain. The polar phase's ions don't respond linearly to fields of ±1 MV/cm in r²SCAN+rVV10, so its linear values may hold only for much smaller ones.", "PBEsol": -4.56}, {"member": "Ge", "note": "In r²SCAN+rVV10, r²SCAN, LDA and HSE06 the polar cell lies 26 to 31% of the way from the pure phase to the monoclinic phase or the tetragonal phase, so its piezoelectric constants can be far from an undistorted one's. In PBEsol the polar cell would deform if it were wholly free. The polar phase's softest strain has a modulus of 12 GPa in r²SCAN+rVV10, 9 GPa in r²SCAN, 23 GPa in LDA and 17 GPa in HSE06, so the constants d that involve it are uncertain.", "r²SCAN": -11.3, "LDA": -7.8, "HSE06": -7.44}, {"member": "Ti", "note": "In HSE06 the polar cell lies 26% of the way from the pure phase to the monoclinic phase, so its piezoelectric constants can be far from an undistorted one's. The polar phase's softest strain has a modulus of 44 GPa in r²SCAN+rVV10, 35 GPa in r²SCAN, 40 GPa in PBEsol, 52 GPa in LDA and 1 GPa in HSE06, so the constants d that involve it are uncertain.", "r²SCAN": -6.06, "PBEsol": -6.39, "LDA": -6.43, "HSE06": -9.07}]}, {"quantity": "the tetragonal phase's mean static permittivity", "methods_and_checks": ["DFT, for one domain at 0 K, from structures that the learned potential PET-MAD proposed. Each functional has its own relaxations. Against measurements, the static permittivity of stress-free cells in r²SCAN+rVV10 had errors of −31 to +145% (8 values) in HfO2 and its alloys and −11 to +27% (6 values) in ZrO2 and its alloys."], "members": [{"member": "Si", "r²SCAN+rVV10": 31.2, "r²SCAN": 39.5, "PBEsol": 32.1, "LDA": 32.7, "HSE06": 37.5}, {"member": "Ge", "note": "In every method the tetragonal cell has distorted with the cell's own period, and only 46 to 56% of the Hf and Zr that could have eight bonds keep them. That can halve its permittivity.", "r²SCAN+rVV10": 25.0, "r²SCAN": 25.1, "PBEsol": 27.4, "LDA": 27.1, "HSE06": 24.2}, {"member": "Ti", "note": "In r²SCAN+rVV10, r²SCAN, PBEsol and HSE06 the tetragonal cell has distorted with the cell's own period, and only 62 to 77% of the Hf and Zr that could have eight bonds keep them. That can halve its permittivity.", "r²SCAN+rVV10": 32.3, "r²SCAN": 30.1, "PBEsol": 41.2, "LDA": 33.4, "HSE06": 28.5}], "agreement": {"margin": 0.3, "all methods": {"on_each_member's_sign": {"agree": 3, "disagree": 0}, "on_each_pair's_order": {"agree": 2, "disagree": 1}}, "r²SCAN against r²SCAN+rVV10": {"on_each_member's_sign": {"agree": 3, "disagree": 0}, "on_each_pair's_order": {"agree": 2, "disagree": 1}, "mean_difference": 2.07, "mean_absolute_difference_as_percent_of_the_mean_size": 12.0, "mean_absolute_difference_in_changes_between_members_as_percent_of_their_mean_size": 143.8}, "PBEsol against r²SCAN+rVV10": {"on_each_member's_sign": {"agree": 3, "disagree": 0}, "on_each_pair's_order": {"agree": 3, "disagree": 0}, "mean_difference": 4.07, "mean_absolute_difference_as_percent_of_the_mean_size": 13.8, "mean_absolute_difference_in_changes_between_members_as_percent_of_their_mean_size": 109.6}, "LDA against r²SCAN+rVV10": {"on_each_member's_sign": {"agree": 3, "disagree": 0}, "on_each_pair's_order": {"agree": 3, "disagree": 0}, "mean_difference": 1.57, "mean_absolute_difference_as_percent_of_the_mean_size": 5.3, "mean_absolute_difference_in_changes_between_members_as_percent_of_their_mean_size": 13.7}, "HSE06 against r²SCAN+rVV10": {"on_each_member's_sign": {"agree": 3, "disagree": 0}, "on_each_pair's_order": {"agree": 2, "disagree": 1}, "mean_difference": 0.567, "mean_absolute_difference_as_percent_of_the_mean_size": 12.3, "mean_absolute_difference_in_changes_between_members_as_percent_of_their_mean_size": 138.4}}}, {"quantity": "the monoclinic phase's mean static permittivity", "methods_and_checks": ["DFT, for one domain at 0 K, from structures that the learned potential PET-MAD proposed. Each functional has its own relaxations. Against measurements, the static permittivity of stress-free cells in r²SCAN+rVV10 had errors of −31 to +145% (8 values) in HfO2 and its alloys and −11 to +27% (6 values) in ZrO2 and its alloys."], "members": [{"member": "Si", "note": "In r²SCAN and HSE06 the monoclinic cell lies 26 to 27% of the way from the pure phase to the polar phase, so its permittivity can be far from an undistorted one's. The monoclinic phase's ions don't respond linearly to fields of ±1 MV/cm in r²SCAN+rVV10, so its linear values may hold only for much smaller ones.", "r²SCAN+rVV10": 20.3, "r²SCAN": 19.1, "PBEsol": 20.9, "LDA": 19.7, "HSE06": 18.1}, {"member": "Ge", "r²SCAN+rVV10": 19.6, "r²SCAN": 19.7, "PBEsol": 20.5, "LDA": 19.2, "HSE06": 19.3}, {"member": "Ti", "r²SCAN+rVV10": 20.2, "r²SCAN": 20.5, "PBEsol": 20.2, "LDA": 19.2, "HSE06": 19.9}], "agreement": {"margin": 0.2, "all methods": {"on_each_member's_sign": {"agree": 3, "disagree": 0}, "on_each_pair's_order": {"agree": 0, "disagree": 3}}, "r²SCAN against r²SCAN+rVV10": {"on_each_member's_sign": {"agree": 3, "disagree": 0}, "on_each_pair's_order": {"agree": 1, "disagree": 1, "too_close_to_tell": 1}, "mean_difference": -0.267, "mean_absolute_difference_as_percent_of_the_mean_size": 2.7, "mean_absolute_difference_in_changes_between_members_as_percent_of_their_mean_size": 214.3}, "PBEsol against r²SCAN+rVV10": {"on_each_member's_sign": {"agree": 3, "disagree": 0}, "on_each_pair's_order": {"agree": 1, "disagree": 1, "too_close_to_tell": 1}, "mean_difference": 0.5, "mean_absolute_difference_as_percent_of_the_mean_size": 2.5, "mean_absolute_difference_in_changes_between_members_as_percent_of_their_mean_size": 128.6}, "LDA against r²SCAN+rVV10": {"on_each_member's_sign": {"agree": 3, "disagree": 0}, "on_each_pair's_order": {"agree": 1, "disagree": 0, "too_close_to_tell": 2}, "mean_difference": -0.667, "mean_absolute_difference_as_percent_of_the_mean_size": 3.3, "mean_absolute_difference_in_changes_between_members_as_percent_of_their_mean_size": 85.7}, "HSE06 against r²SCAN+rVV10": {"on_each_member's_sign": {"agree": 3, "disagree": 0}, "on_each_pair's_order": {"agree": 1, "disagree": 1, "too_close_to_tell": 1}, "mean_difference": -0.933, "mean_absolute_difference_as_percent_of_the_mean_size": 4.7, "mean_absolute_difference_in_changes_between_members_as_percent_of_their_mean_size": 271.4}}}]}